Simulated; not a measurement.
{"formula": "Y2CH2", "space_group": "P-3m1", "property": "relaxed structure and formation energy", "method": {"name": "r²SCAN", "program": "dft", "known_error": "On compounds other than oxides and halides in our tests, it missed measured formation enthalpies by 0.06 eV per atom and volumes by 1.6% on average. Its competing phases and elements may have used any of our builds. Put on one zero, their energies agreed within 0.13 meV per atom in nine of ten, but about one magnetic run in fifty ended in another state."}, "notes": ["A learned potential took the relaxation's first steps, and DFT finished it. No distortion of lower symmetry was looked for, except any that an order of spins or orbitals brings, so the crystal may be unstable against one.", "The hull is built from a list of measured and predicted phases of these elements, in the same method. Most of those were relaxed by a learned potential and then loosely by DFT, which in a few left the potential's cell as it was.", "In our tests the cohesive energies of 22 transition metals missed by 0.4 eV per atom on average, and a compound carries its elements' errors in proportion.", "The states at the Fermi level are averaged over about 0.1 eV.", "The formation energy leaves out zero-point energy, which matters with so much hydrogen.", "The formation energy is relative to hcp Y (ferromagnetic in r²SCAN, unlike the real metal; the moments lower that metal by about 40 meV per Y atom), graphite and H₂ molecules.", "Our list of phases has no other structure of this formula, so none was compared."], "structure": {"cell": {"a": 3.665, "c": 6.007}, "sites": [["Y", "2d", "1/3", "2/3", 0.2245], ["C", "1a", 0, 0, 0], ["H", "2d", "1/3", "2/3", 0.6102]], "relaxed_in": "r²SCAN", "before_relaxation": {"source": "a measured one, of the deuterated compound, from the Crystallography Open Database", "space_group": "P-3m1", "cell": {"a": 3.656, "c": 5.997}, "sites": [["Y", "2d", "1/3", "2/3", 0.2265], ["C", "1a", 0, 0, 0], ["H", "2d", "1/3", "2/3", 0.607]]}}, "values": {"formation_energy_eV_per_atom": -0.678, "energy_above_hull_meV_per_atom": 0, "cohesive_energy_eV_per_atom": 4.78, "band_gap_eV": 0.0, "states_at_fermi_level_per_eV_per_atom": 0.06, "unenhanced_sommerfeld_coefficient_mJ_per_K2_per_mol_of_atoms": 0.13, "density_g_per_cm3": 4.56, "volume_Å3_per_atom": 13.98, "magnetic_order": "none", "dimensions_of_bonding": 3, "is_polar": false, "nearest_neighbours_Å": {"Y–H": 2.32, "Y–C": 2.51}, "neighbours": {"Y": "4 H (1 at 2.32 and 3 at 2.34 Å), 3 C at 2.51 Å and 9 Y (3 at 3.43 and 6 at 3.66 Å)", "C": "6 Y at 2.51 Å", "H": "4 Y (1 at 2.32 and 3 at 2.34 Å)"}, "lowest_mixture_of_other_formulas": [{"formula": "YH2", "space_group": "Fm-3m", "share_of_atoms": 0.525, "formation_energy_eV_per_atom": -0.799, "structure_is_from": "the Materials Project"}, {"formula": "Y3C2H", "space_group": "Immm", "share_of_atoms": 0.3, "formation_energy_eV_per_atom": -0.545, "structure_is_by_analogy": true}, {"formula": "Y3C4", "space_group": "P4/mnc", "share_of_atoms": 0.175, "formation_energy_eV_per_atom": -0.475, "structure_is_from": "the Materials Project"}], "energy_above_that_mixture_meV_per_atom": -12}, "measured": ["Measured at an unlisted temperature: a = 3.656 Å and c = 5.997 Å (Maehlen et al., Journal of Alloys and Compounds 351, 151, 2003; COD 1531885). That crystal had deuterium in place of hydrogen. The relaxed volume is 0.7% larger. In the measured cell, the relaxed fractional coordinates put every atom within 0.02 Å of its measured place.", "Measured: volume 13.88 Å³/atom (diffraction)."], "notes_on_the_results": {"notes": ["Through its 3 C and 4 H, Y shares edges with 12 Y, and corners with 3 Y.", "The relaxed crystal is itself among the listed phases, one from the Materials Project, and the Materials Project or the COD lists a sample in its space group.", "No lower state came from starting with parallel spins.", "It has no gap, as the valence and conduction bands overlap, by at least 0.57 eV."]}, "run_times": {"relaxation_and_ground_state": ["r²SCAN single point, 5 runs (5 atoms): from 5 s (576 k-points, light settings) to 8 s (1,536 k-points) on 4 vCPUs (AMD EPYC), summing to 32 s.", "r²SCAN relaxation (5 atoms, 600 k-points, 5 steps): 9 s on 4 vCPUs (AMD EPYC).", "r²SCAN single point with band energies, 2 runs (5 atoms, 756 k-points): 7 s (bands at 20 k-points) and 8 s (bands at 375 k-points) on 4 vCPUs (AMD EPYC).", "r²SCAN single point with band energies (5 atoms, 756 k-points, bands at 1,120 k-points): 6 s on 16 vCPUs (AMD EPYC).", "Together these used 5.3 vCPU-minutes."]}}